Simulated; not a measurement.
{"material": "amorphous Ge₃₁Te₃₇Se₃₂", "nominal_atomic_percent": {"Ge": 31.0, "Se": 32.0, "Te": 37.0}, "how_its_cells_were_made": "A learned potential (a NEP) cooled 6 melts of about 100 atoms (starting temperature 1200 K) at 0.7 K/ps, under 0.3 GPa, and another, PET-MAD, annealed them. VASP, in r²SCAN+rVV10 without spin, then relaxed each glass's atoms and volume at 0 K. The melts were cooled under a load, which was chosen to bring six trial glasses near their measured densities. So fast a quench leaves more disorder than a real glass has, and the composition may really crystallise or unmix.", "cell": "Number 1 of 6. One cell's values scatter about the glass's.", "atoms_in_the_cell": {"Ge": 31, "Se": 32, "Te": 37}, "structure": {"method": "A learned potential's quench, last relaxed in r²SCAN+rVV10 by our DFT code.", "cubic_cell_side_angstrom": 14.8, "positions_angstrom": {"Ge": [[12.05, 5.61, 1.78], [8.28, 10.71, 4.95], [0.31, 10.17, 3.39], [13.86, 4.12, 9.99], [8.62, 6.74, 10.85], [10.07, 12.89, 2.25], [12.87, 14.04, 8.73], [1.66, 13.28, 4.79], [12.08, 10.55, 9.47], [1.41, 10.14, 12.78], [5.36, 4.88, 12.7], [10.22, 9.12, 8.25], [5.02, 11.66, 14.39], [8.63, 5.12, 14.21], [1.79, 2.71, 3.57], [11.32, 13.67, 11.8], [8.97, 14.2, 5.28], [6.75, 8.16, 7.28], [1.82, 3.69, 12.39], [1.7, 5.29, 5.43], [13.64, 12.99, 12.17], [5.71, 0.67, 9.21], [5.37, 3.75, 1.62], [13.34, 7.11, 4.35], [12.49, 2.06, 1.67], [3.89, 10.24, 6.09], [11.71, 6.32, 11.94], [14.4, 3.88, 13.53], [2.57, 9.79, 1.39], [4.17, 13.47, 6.7], [12.39, 14.73, 0.3]], "Se": [[13.15, 8.97, 2.81], [11.26, 6.07, 4.2], [3.16, 5.45, 13.35], [1.88, 2.99, 6.02], [2.17, 8.66, 3.44], [6.3, 9.26, 5.14], [10.78, 3.56, 1.12], [4.0, 12.71, 4.41], [9.94, 4.69, 12.0], [10.15, 6.6, 8.38], [11.25, 0.42, 10.03], [1.45, 4.34, 10.13], [10.56, 0.3, 13.56], [11.86, 12.22, 7.61], [4.56, 11.58, 8.04], [5.44, 4.53, 10.33], [0.15, 5.49, 3.63], [1.91, 14.16, 6.98], [7.57, 12.55, 6.26], [14.62, 3.04, 0.96], [12.93, 6.36, 9.92], [12.06, 12.48, 1.05], [0.23, 11.46, 5.37], [12.77, 1.83, 4.06], [5.54, 0.61, 6.78], [1.05, 11.61, 1.62], [7.61, 0.42, 3.61], [10.92, 13.22, 4.41], [4.88, 10.14, 1.42], [1.98, 8.45, 14.34], [14.71, 13.21, 10.08], [10.38, 8.24, 11.88]], "Te": [[6.76, 6.97, 13.35], [12.98, 2.57, 11.86], [3.15, 0.96, 9.66], [9.07, 0.39, 1.5], [4.17, 8.13, 10.47], [3.22, 14.74, 1.24], [10.63, 2.96, 5.02], [13.61, 6.38, 13.73], [6.91, 13.99, 12.37], [9.99, 7.17, 0.68], [7.12, 11.26, 12.94], [1.5, 8.9, 10.51], [6.09, 2.77, 14.08], [0.68, 0.25, 3.15], [7.58, 4.32, 3.0], [8.14, 6.02, 6.89], [4.18, 7.7, 7.71], [7.97, 6.99, 2.6], [9.72, 1.19, 6.94], [5.84, 13.9, 0.6], [13.65, 10.5, 12.95], [13.95, 8.37, 6.53], [3.67, 5.74, 1.83], [14.05, 1.15, 7.33], [0.81, 6.46, 7.61], [10.33, 9.34, 5.62], [10.09, 11.54, 11.15], [8.3, 10.98, 2.35], [14.69, 14.56, 13.93], [4.19, 5.79, 4.59], [7.14, 2.63, 10.15], [2.83, 12.31, 13.1], [7.52, 13.66, 9.63], [7.76, 9.69, 9.08], [12.66, 3.46, 7.79], [2.96, 1.3, 12.34], [4.36, 1.68, 3.1]]}}, "density": {"method": "The volume that VASP's r²SCAN+rVV10 gave after the learned potential's quench.", "known_error": "It was about 4% under the measured density in 32 chalcogenide glasses and films.", "g_per_cm3": 4.87}, "thermal_conductivity": {"method": "Calculated by the harmonic theory of Allen and Feldman, in r²SCAN+rVV10 without spin, by our plane-wave PAW DFT code. That relaxed the cell's atoms again at its volume, to 0.003 eV/Å, and found its force constants by perturbation theory, at 300 eV and Γ. They were interpolated to 4×4×4 wavevectors, with the long-ranged forces of the Born charges. A mode's diffusivity sums its couplings to the others by the heat flux, and we gave that sum's delta function a Gaussian's standard deviation of 0.33 meV, which is four spacings of the lower half of the modes. The modes have Bose–Einstein statistics, and the structure is frozen at every temperature. Anharmonicity, the long free paths of sound waves, any electrons' heat and a film's interfaces are left out.", "known_error": "It usually reads low, and it failed its check on changes. For about 35 chalcogenide glasses and films at room temperature, it gave a median of about 0.75 of the measured value, and 0.6 to 1.15 for eight in ten. Most bulk selenides read about 0.7, as did Ge₂Sb₂Te₅, the best-measured film, while one laboratory's films and two Te-rich glasses mostly read high. It followed the changes among bulk Ge–Ga–Se glasses, but among like tellurides it did worse than assuming none. Other temperatures are unchecked, and many such glasses soften or crystallise below 600 K.", "at_300_k_w_per_m_k": 0.119, "along_x_y_and_z_at_300_k_w_per_m_k": [0.119, 0.11, 0.126], "by_temperature_w_per_m_k": {"100 K": 0.11, "150 K": 0.115, "200 K": 0.117, "250 K": 0.118, "300 K": 0.119, "400 K": 0.119, "500 K": 0.12, "600 K": 0.12}}, "dielectric_response": {"method": "Perturbation theory in r²SCAN+rVV10 by our DFT code, on one shifted k-point, with the ions' part from the harmonic modes at Γ. One soft mode can dominate that part in a cell.", "known_error": "These weren't checked against measurements, and defect levels in a quenched cell's gap can inflate them. In 99 chalcogenide cells the electronic constant was a median 6% above that of a method in VASP, and the static one 9%.", "electronic_dielectric_constant": 10.0, "static_dielectric_constant": 14.4, "mean_born_charges_e": {"Ge": 2.23, "Se": -1.51, "Te": -0.57}}, "run_times": ["r²SCAN+rVV10 relaxation, perturbation theory with a field and Allen–Feldman sums in our DFT code (100 atoms): 1,479 s on 16 vCPUs (AMD EPYC)."]}